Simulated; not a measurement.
{"series": "Ru(CH3C(CH)C(CH2)CH3)(CO)3* → Ru(CO)3* + CH3C(CH)C(CH2)CH3*, on the clean faces of conductors", "what_changes": "the face", "about": "These values are gathered from the members' own records, and the series may have further members that aren't given here. A pair of members is compared in the methods that have both. The methods disagree on it if two put it in opposite orders, each by more than any stated margin, and it's otherwise too close to tell if one is within that margin. Signs are counted likewise. A percentage is null where the mean size is within the margin. Agreement between methods doesn't show that they're right.", "quantities": [{"quantity": "the reaction's energy, in eV", "methods_and_checks": ["Plane-wave PAW DFT. rev-vdW-DF2 made the structures and vibrations, from starts that learned potentials proposed, and r²SCAN+rVV10, optB88-vdW and RPBE are single points on those structures. optB88-vdW is close kin to rev-vdW-DF2, so their agreement shows little, and RPBE has no dispersion, so it binds large fragments too weakly. A star marks what is adsorbed. Each fragment is alone in its cell on a clean face, where a film that grows is crowded and rough. Energies are electronic, with no zero-point energy unless they say so. Against 9 binding energies of H, O and small molecules on Ru, Rh and Ir, derived from measurements, the mean absolute error was 0.33 eV (29% of the mean size) in rev-vdW-DF2, 0.49 (43%) in r²SCAN+rVV10, 0.33 (29%) in optB88-vdW and 0.29 (25%) in RPBE. In rev-vdW-DF2, all of them were too strong. RPBE's error is mostly that of NH₃ and two alkanes, which it binds too weakly or not at all. In rev-vdW-DF2, 7 differences between them of over 0.2 eV (0.61 on average) were 25% off, and 100% had the right sign. So rev-vdW-DF2 missed our pass mark (0.2 eV and 25%, with differences under 50% off and 85% right in sign). Trends between faces are barely tested. No measured case had a halogen, a precursor or a large ligand, or was on Mo or a compound. In all 26 whole reactions that were checked against tabulated enthalpies (of metal halides, carbonyls and RuO₄), all four methods put the way from the gaseous precursor to the film too far uphill, by a mean 1.6 to 1.9 eV a molecule (47% to 57% of the mean size). Their spread doesn't show this error, and how it's shared among the steps is unknown."], "members": [{"member": "CsCl-type RuSi(110)", "rev-vdW-DF2": -0.38, "r²SCAN+rVV10": -0.37, "optB88-vdW": -0.34, "RPBE": -0.46}, {"member": "Ru(0001)", "note": "Ru(CO)3* has a ligand that touches its Ru only by another atom than the usual C, which is 2.60 Å away.", "rev-vdW-DF2": -0.63, "r²SCAN+rVV10": -0.69, "optB88-vdW": -0.53, "RPBE": -0.53}, {"member": "Ru(10-11)", "note": "Ru(CO)3* has a ligand that touches its Ru only by another atom than the usual C, which is 2.82 Å away.", "rev-vdW-DF2": -0.28, "r²SCAN+rVV10": -0.39, "optB88-vdW": -0.14, "RPBE": -0.14}, {"member": "Ru(10-15)", "rev-vdW-DF2": -0.06, "r²SCAN+rVV10": -0.18, "optB88-vdW": 0.01, "RPBE": 0.01}, {"member": "RuAl(110)", "rev-vdW-DF2": -0.28, "r²SCAN+rVV10": -0.55, "optB88-vdW": -0.13, "RPBE": -0.14}], "agreement": {"margin": 0.05, "all methods but RPBE": {"on_each_member's_sign": {"agree": 4, "disagree": 0, "too_close_to_tell": 1}, "on_each_pair's_order": {"agree": 7, "disagree": 1, "too_close_to_tell": 2}}, "all methods": {"on_each_member's_sign": {"agree": 4, "disagree": 0, "too_close_to_tell": 1}, "on_each_pair's_order": {"agree": 7, "disagree": 1, "too_close_to_tell": 2}}, "r²SCAN+rVV10 against rev-vdW-DF2": {"on_each_member's_sign": {"agree": 5, "disagree": 0}, "on_each_pair's_order": {"agree": 7, "disagree": 1, "too_close_to_tell": 2}, "mean_difference": -0.11, "mean_absolute_difference_as_percent_of_the_mean_size": 35.0, "mean_absolute_difference_in_changes_between_members_as_percent_of_their_mean_size": 50.0}, "optB88-vdW against rev-vdW-DF2": {"on_each_member's_sign": {"agree": 4, "disagree": 0, "too_close_to_tell": 1}, "on_each_pair's_order": {"agree": 9, "disagree": 0, "too_close_to_tell": 1}, "mean_difference": 0.1, "mean_absolute_difference_as_percent_of_the_mean_size": 30.7, "mean_absolute_difference_in_changes_between_members_as_percent_of_their_mean_size": 23.4}, "RPBE against rev-vdW-DF2": {"on_each_member's_sign": {"agree": 4, "disagree": 0, "too_close_to_tell": 1}, "on_each_pair's_order": {"agree": 9, "disagree": 0, "too_close_to_tell": 1}, "mean_difference": 0.074, "mean_absolute_difference_as_percent_of_the_mean_size": 32.5, "mean_absolute_difference_in_changes_between_members_as_percent_of_their_mean_size": 41.1}}}, {"quantity": "the barrier, as the rise from the reactants to the highest of them, the top and the products, in eV", "methods_and_checks": ["Plane-wave PAW DFT. rev-vdW-DF2 made the structures and vibrations, from starts that learned potentials proposed, and r²SCAN+rVV10, optB88-vdW and RPBE are single points on those structures. optB88-vdW is close kin to rev-vdW-DF2, so their agreement shows little, and RPBE has no dispersion, so it binds large fragments too weakly. A star marks what is adsorbed. Each fragment is alone in its cell on a clean face, where a film that grows is crowded and rough. Energies are electronic, with no zero-point energy unless they say so. Against 15 barriers of small molecules on Ru, Rh, Ir and NiAl, derived from measurements (three are those of functionals that match molecular beams, one of them RPBE), the mean absolute error was 0.41 eV (46% of the mean size) in rev-vdW-DF2, 0.50 (55%) in r²SCAN+rVV10, 0.35 (39%) in optB88-vdW and 0.16 (18%) in RPBE. On average rev-vdW-DF2 put the 7 from the gas 0.56 eV (77%) too low, the 5 splittings on the surface 0.29 eV (31%) too low and the 3 recombinations 0.28 eV (22%) too high. In rev-vdW-DF2, 29 differences between them of over 0.2 eV (0.87 on average) were 58% off, and 86% had the right sign. So rev-vdW-DF2 missed our pass mark (0.2 eV and 25%, with differences under 50% off and 85% right in sign). RPBE met it. Trends between faces are barely tested. No measured case had a halogen, a precursor or a large ligand, or was on Mo or a silicide. In all 26 whole reactions that were checked against tabulated enthalpies (of metal halides, carbonyls and RuO₄), all four methods put the way from the gaseous precursor to the film too far uphill, by a mean 1.6 to 1.9 eV a molecule (47% to 57% of the mean size). Their spread doesn't show this error, and how it's shared among the steps is unknown."], "members": [{"member": "CsCl-type RuSi(110)", "rev-vdW-DF2": 0.42, "r²SCAN+rVV10": 0.51, "optB88-vdW": 0.38, "RPBE": 0.23}, {"member": "Ru(0001)", "note": "Ru(CO)3* has a ligand that touches its Ru only by another atom than the usual C, which is 2.60 Å away.", "rev-vdW-DF2": 0.07, "r²SCAN+rVV10": 0.11, "optB88-vdW": 0.0, "RPBE": 0.0}, {"member": "Ru(10-11)", "note": "Ru(CO)3* has a ligand that touches its Ru only by another atom than the usual C, which is 2.82 Å away.", "rev-vdW-DF2": 0.26, "r²SCAN+rVV10": 0.19, "optB88-vdW": 0.3, "RPBE": 0.3}, {"member": "Ru(10-15)", "rev-vdW-DF2": 0.45, "r²SCAN+rVV10": 0.47, "optB88-vdW": 0.45, "RPBE": 0.37}, {"member": "RuAl(110)", "rev-vdW-DF2": 0.97, "r²SCAN+rVV10": 1.05, "optB88-vdW": 0.95, "RPBE": 0.74}], "agreement": {"margin": 0.05, "all methods but RPBE": {"on_each_member's_sign": {"agree": 4, "disagree": 0, "too_close_to_tell": 1}, "on_each_pair's_order": {"agree": 9, "disagree": 0, "too_close_to_tell": 1}}, "all methods": {"on_each_member's_sign": {"agree": 4, "disagree": 0, "too_close_to_tell": 1}, "on_each_pair's_order": {"agree": 8, "disagree": 1, "too_close_to_tell": 1}}, "r²SCAN+rVV10 against rev-vdW-DF2": {"on_each_member's_sign": {"agree": 5, "disagree": 0}, "on_each_pair's_order": {"agree": 9, "disagree": 0, "too_close_to_tell": 1}, "mean_difference": 0.032, "mean_absolute_difference_as_percent_of_the_mean_size": 13.8, "mean_absolute_difference_in_changes_between_members_as_percent_of_their_mean_size": 19.1}, "optB88-vdW against rev-vdW-DF2": {"on_each_member's_sign": {"agree": 4, "disagree": 0, "too_close_to_tell": 1}, "on_each_pair's_order": {"agree": 9, "disagree": 0, "too_close_to_tell": 1}, "mean_difference": -0.018, "mean_absolute_difference_as_percent_of_the_mean_size": 7.8, "mean_absolute_difference_in_changes_between_members_as_percent_of_their_mean_size": 13.1}, "RPBE against rev-vdW-DF2": {"on_each_member's_sign": {"agree": 4, "disagree": 0, "too_close_to_tell": 1}, "on_each_pair's_order": {"agree": 8, "disagree": 1, "too_close_to_tell": 1}, "mean_difference": -0.106, "mean_absolute_difference_as_percent_of_the_mean_size": 28.1, "mean_absolute_difference_in_changes_between_members_as_percent_of_their_mean_size": 33.2}}}]}